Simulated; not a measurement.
{"formula": "Bi2MnF8", "space_group": "C2/m", "property": "orbital make-up of the electronic states", "method": {"name": "r²SCAN+U (U = 1.7 eV on Mn), with Löwdin's projections of the states", "program": "our DFT code", "known_error": "In our tests on eleven compounds of Cr to Ni, VASP's U, which acts on other orbitals than our DFT code's, gave the d states 1 to 9 points more of the valence edge, in one made the lowest empty state another band's, and moved the d states' centre up by up to 0.4 eV and the anion's p down by up to 0.6 in the five where those were compared, while another choice of orbitals often changes a share by 10 to 60% of itself."}, "notes": ["Our DFT code projects the states on free atoms' orbitals, made orthogonal by Löwdin's method, and our own script averages over energy, so counts and shares are approximate.", "A shell's centre is the mean energy of the middle 80% of its filled states, over all its element's atoms, and its marks are the means around their 10% and 90% points. Its count includes its share of the bonds, so a formally empty shell has one too.", "What a shell has below the lowest energy that is counted, as in the 2s bands of N, O and F, is left out, so its count can be short.", "Energies are from the valence-band top, and states are counted down to −12 eV, or −17 for Bi 6s. A shell may have gaps between its marks, so its centre is a mean and needn't be a level. Weight in a distant band can pull a mark far out, and the centre too.", "The U lowers the filled states of the shell that it acts on and raises the empty ones, so these figures depend on its size.", "The shares of the highest filled and the lowest empty state are means over any states that are degenerate with them. Those within 0.3 eV can differ, since a flatter band nearby can outweigh that state.", "The rest of the states lies in shells that aren't named, such as most elements' outer s, or in no orbital, as between the atoms. Most metals' empty p shells aren't projected on, so their neighbours' counts and shares take in part of that weight.", "These states are calculated without spin–orbit coupling, which would split Bi 6p.", "The remaining notes are on the crystal's structure and ground state.", "In our tests on five chlorides and bromides, the gap in r²SCAN with a U was up to 1.5 eV too narrow. We have tested no fluoride, whose gap may be several eV too narrow.", "With spin–orbit coupling a gap in r²SCAN+U is usually too narrow, so it needn't be nearer the real one than the gap without.", "r²SCAN+U can choose the wrong magnetic order, or give one to a crystal that really has none."], "values": {"filled_shells": {"Bi 6s": {"electrons_per_atom": 1.9, "centre_eV": -7.84, "lower_mark_eV": -9.8, "upper_mark_eV": -1.2}, "Bi 6p": {"electrons_per_atom": 0.9, "centre_eV": -4.69, "lower_mark_eV": -5.5, "upper_mark_eV": -3.0}, "Mn 3d": {"electrons_per_atom": 5.1, "centre_eV": -1.32, "lower_mark_eV": -4.0, "upper_mark_eV": -0.2}, "F 2p": {"electrons_per_atom": 5.7, "centre_eV": -3.32, "lower_mark_eV": -5.1, "upper_mark_eV": -1.8}}, "shares_within_0.3_eV_of_the_valence_band_top_percent": {"Mn 3d": 66, "F 2p": 30, "Bi 6s": 2, "Bi 6p": 1, "the rest": 2}, "shares_within_0.3_eV_of_the_conduction_band_bottom_percent": {"Bi 6p": 72, "F 2p": 10, "Bi 6s": 2, "Mn 3d": 1, "the rest": 15}, "shares_of_the_highest_filled_state_percent": {"Mn 3d": 61, "F 2p": 34, "Bi 6s": 3, "the rest": 1}, "shares_of_the_lowest_empty_state_percent": {"Bi 6p": 72, "F 2p": 8, "Bi 6s": 2, "Mn 3d": 1, "the rest": 16}}, "structure": {"cell": {"a": 13.727, "b": 3.931, "c": 5.352, "beta": 110.99}, "sites": [["Bi", "4i", 0.3364, 0, 0.3347], ["Mn", "2a", 0, 0, 0], ["F", "4i", 0.0939, 0, 0.4262], ["F", "4i", 0.1579, 0, 0.9565], ["F", "4i", 0.2879, 0, 0.6938], ["F", "4i", 0.4844, 0, 0.2219]], "relaxed_in": "r²SCAN+U (U = 1.7 eV on Mn)", "starting_structure": "a calculated one from the Alexandria database"}, "ground_state": {"method": "r²SCAN+U", "program": "our DFT code", "energy_above_hull_meV_per_atom": 44, "magnetic_order": "antiferromagnetic"}, "run_times": {"this_property": ["Our DFT code, r²SCAN+U single point with density of states (22 atoms, 80 k-points, 810-point k-mesh for the density of states, spin-polarised): 3.6 min on 16 vCPUs (AMD EPYC)."]}}